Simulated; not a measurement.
{"formula": "BaF4", "space_group": "P2_1/m", "property": "elastic stiffness", "method": {"name": "r²SCAN, from the stresses under strains of about 1% with the atoms relaxed, at 0 K", "program": "dft", "known_error": "In our tests of r²SCAN on semiconductors and insulators without moments, the bulk modulus was typically 6% from the measured one (167 crystals), and the shear modulus 4%, mostly too high (57)."}, "notes": ["The constants are the independent ones, in Voigt's notation, with x along a and y in the plane of a and b.", "The first three moduli are a polycrystal's, as Hill's means of Reuss's and Voigt's bounds, and they give the sound speeds and the Debye temperature. The hydrostatic bulk modulus is a single crystal's, in the limit of zero pressure. The minimum conductivity is Cahill's estimate of what vibrations alone would carry in the same solid fully disordered, at high temperature, and isn't the crystal's.", "An elastically stable crystal can still have unstable vibrations.", "The remaining notes are on the crystal's structure and ground state.", "The gap of a halide in r²SCAN is typically 25 to 35% too narrow, by our tests."], "caution": "Some of these results are doubtful; see the notes after them.", "structure": {"cell": {"a": 4.569, "b": 4.696, "c": 6.552, "beta": 92.22}, "sites": [["Ba", "2e", 0.2491, 0.25, 0.2516], ["F", "2e", 0.1072, 0.25, 0.6792], ["F", "2e", 0.3976, 0.25, 0.8244], ["F", "2e", 0.7352, 0.25, 0.4928], ["F", "2e", 0.7657, 0.25, 0.0082]], "relaxed_in": "r²SCAN", "starting_structure": "a calculated one from the Open Quantum Materials Database"}, "values": {"bulk_modulus_GPa": 65.0, "shear_modulus_GPa": 22.9, "young_modulus_GPa": 61.4, "poisson_ratio": 0.34, "elastically_stable": true, "elastic_constants_GPa": {"C11": 114, "C12": 45.9, "C13": 66.0, "C22": 93.5, "C23": 34.7, "C33": 101, "C44": 12.8, "C55": 47.7, "C66": 25.6, "C15": 37.3, "C25": -8.7, "C35": 9.3, "C46": -6.2}, "density_g_per_cm3": 5.04, "hydrostatic_bulk_modulus_GPa": 63.1, "bulk_modulus_bounds_GPa": [63.1, 66.9], "shear_modulus_bounds_GPa": [17.7, 28.0], "universal_anisotropy_index": 3.0, "bulk_over_shear_modulus": 2.84, "young_moduli_along_x_y_z_GPa": [37.5, 59.1, 58.7], "linear_compressibilities_along_x_y_z_per_TPa": [4.21, 6.4, 5.23], "longitudinal_sound_speed_km_per_s": 4.35, "transverse_sound_speed_km_per_s": 2.13, "mean_sound_speed_km_per_s": 2.39, "debye_temperature_K": 295, "minimum_lattice_thermal_conductivity_W_per_m_K": 0.82}, "ground_state": {"method": "r²SCAN", "program": "dft", "energy_above_hull_meV_per_atom": 12, "magnetic_order": "none"}, "notes_on_the_results": {"notes": ["The crystal is so anisotropic that its polycrystal's shear modulus, and what follows from that, is only a rough guide.", "The remaining notes are on the crystal's structure and ground state.", "The crystal's structure is within 0.1 Å of space group R-3m.", "The crystal's relaxation began in space group P-1 with 10 atoms in the primitive cell, and ended within 0.03 Å of the higher symmetry of space group P2_1/m."]}, "run_times": {"this_property": ["r²SCAN relaxation in a fixed cell for the elastic constants, 13 runs (10 atoms, 126 k-points): from 7 s to 17 s (both of those: 4 steps) on 16 vCPUs (AMD EPYC), summing to 2.1 min."]}}